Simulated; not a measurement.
{"formula": "Ru2VSi", "space_group": "Fm-3m", "property": "a structure, formation energy and energy above competing phases from up to four learned potentials", "method": {"name": "a look by learned potentials, starting from the crystal as relaxed in r²SCAN", "program": "UPET 0.3.1; MACE 0.3.16; ASE 3.30", "run_in": "the learned potential PET-OMATPES", "as_run": ["Learned potentials relaxed the crystal again, with its symmetry kept, so the structure and all values here come from their relaxations and not from DFT's. They give no moments and no gap. This is PET-OMATPES's structure."], "in_general": "Up to four learned potentials, and not DFT, relax the crystal, its elements and its likeliest competing phases: PET-MAD 1.6 and PET-OMATPES, which learned r²SCAN, and PET-OMat and MACE-MPA-0, which learned PBE. The first that suits it gives the values. None has dispersion or tells magnetic orders apart. For nine in ten dense, nonmagnetic crystals, volume was within 1% of r²SCAN's, and energy above competing phases within 25 meV per atom. ASE relaxes each structure, and our own scripts compare their energies. A gas is taken as a solid, with a fixed correction to r²SCAN's gas in the potentials that learned that functional."}, "notes": ["potential | learned from | space group | volume (Å³ per atom) | formation energy (eV per atom) | height above the lowest mixture (meV per atom)", "Fixed settings of the potentials' relaxations of a crystal and its competing phases, unless a run says otherwise: BFGS moves the atoms and the cell together, in steps of up to 0.15 Å, until the forces are under 0.003 eV/Å or ten energies in a row lie within 0.04 meV per atom. It stops after 300 steps, or fewer in a cell of over 20 atoms, and has then settled only if its energy moved by under 2 meV per atom in the last fifth of those steps."], "caution": "Some of these results are doubtful; see the notes after them.", "structure": {"cell": {"a": 5.897}, "sites": [["Ru", "8c", 0.25, 0.25, 0.25], ["V", "4a", 0, 0, 0], ["Si", "4b", 0.5, 0.5, 0.5]], "relaxed_in": "r²SCAN", "starting_structure": "a calculated one from the Materials Project"}, "values": {"volume_in_a_learned_potential_at_its_own_relaxed_structure_in_Å³_per_atom": 12.87, "formation_energy_in_a_learned_potential_at_its_own_relaxed_structures_in_eV_per_atom": -0.634, "energy_above_competing_phases_in_a_learned_potential_at_its_own_relaxed_structures_in_meV_per_atom": -74}, "notes_on_the_results": {"notes": ["Learned potentials relaxed the crystal again, with its symmetry kept, so the structure and all values here come from their relaxations and not from DFT's. They give no moments and no gap. This is PET-OMATPES's structure.", "Relaxed Ru₂VSi: space group Fm-3m, 4 atoms in the primitive cell, 12.87 Å³ per atom, 9.07 g/cm³", "{\"group\": \"Fm-3m\", \"cell\": {\"a\": 5.906}, \"sites\": [[\"Ru\", \"8c\", 0.25, 0.25, 0.25], [\"V\", \"4a\", 0, 0, 0], [\"Si\", \"4b\", 0.5, 0.5, 0.5]]}", "Neighbours: Ru has 4 V at 2.56 Å, 4 Si at 2.56 Å and 6 Ru at 2.95 Å. V has 8 Ru at 2.56 Å and 6 Si at 2.95 Å. Si has 8 Ru at 2.56 Å and 6 V at 2.95 Å.", "PET-OMATPES | r²SCAN | Fm-3m | 12.87 | −0.634 | −74", "PET-OMat | PBE | Fm-3m | 13.08 | −0.543 | −51", "MACE-MPA-0 | PBE | Fm-3m | 12.95 | −0.565 | −43", "Each potential's energies are on its own scale. It relaxed the elements too, and the listed phases that were likeliest to compete: 6 compounds of other formulas. In PET-OMATPES the energy above these competing phases is −74 meV per atom, which is the height above the mixture.", "PET-MAD is left out, since it learned from calculations without spin. Given the above, the following numbers count as no result, and can be far off. PET-MAD gave a volume of 12.78 Å³ per atom, a formation energy of −0.604 eV per atom and a height of −77 meV per atom above the lowest mixture.", "In PET-OMATPES, the lowest mixture is 50% V₃Ru₄Si (from Alexandria, space group R-3m) and 50% VRu₄Si₃ (from Alexandria, space group P4/mmm), by atoms. In PET-OMat, MACE-MPA-0 and PET-MAD, it is 60% V₂Ru₃Si (from Alexandria, space group Cmmm) and 40% VRu₄Si₃ (from Alexandria, space group P4/mmm), by atoms.", "Relaxing the crystal took 2 steps in PET-OMATPES (from PET-OMat's result), 3 steps in PET-OMat and 2 steps in MACE-MPA-0."]}, "run_times": {"this_calculation": ["The learned potentials MACE-MPA-0, PET-MAD, PET-OMat and PET-OMATPES, relaxation in each, 12 runs: from 19 s (1 atom) to 35 s (16 atoms) on 4 vCPUs, summing to 5.2 min."]}}